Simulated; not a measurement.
{"formula": "YZrNi2", "space_group": "P2_1/m", "property": "optical response and colour of a metal", "method": {"name": "r²SCAN", "program": "dft", "known_error": "In our tests on 21 metals, its reflectance near 633 nm missed the measured one by 4 percentage points in the median, but by 19 to 28 in copper, TiN and AuAl₂, and in an earlier test by 38 in VN."}, "notes": ["The spectrum is that of independent particles, without local fields or spin–orbit coupling. The free electrons' damping isn't calculated, but taken as 0.1 eV. The transitions between bands are smeared by 0.1 eV, and their lifetimes, which would smooth peaks and dips, are left out.", "A reflectance is a flat surface's at normal incidence, and the colour is that of its mirror reflection in daylight. They and ε are means over polarisations. The film is free-standing and has that mean ε, and the sunlight is AM1.5G. The sphere is far smaller than the wavelength, and a value for a range is a mean over photon energy.", "The lowest plasmon is taken as the first energy at which ε₁ rises through zero with an ε₂ under 2, or under 5 if that zero is sharp. The strongest peak of energy loss can lie far higher. Over 8 eV ε₁ often grazes zero, so the plasmon can be many eV wide, and another zero could have counted. Its energy hasn't been tested against measurement."], "structure": {"cell": {"a": 5.126, "b": 4.277, "c": 7.016, "beta": 108.77}, "sites": [["Y", "2e", 0.2255, 0.25, 0.4269], ["Zr", "2e", 0.2173, 0.25, 0.9366], ["Ni", "2e", 0.6521, 0.25, 0.2483], ["Ni", "2e", 0.6593, 0.25, 0.8245]], "relaxed_in": "r²SCAN", "starting_structure": "a calculated one from the Alexandria database"}, "values": {"unscreened_plasma_energy_of_free_electrons_eV": 3.18, "least_unscreened_plasma_energy_over_polarisations_eV": 2.63, "polarisation_of_plasmon_and_onset": "in the direction in which the crystal conducts best", "lowest_plasmon_eV": 13.8, "interband_onset_eV": null, "reflectance_percent": {"450 nm": 53, "550 nm": 54, "633 nm": 55, "650 nm": 55}, "permittivity_at_633_nm": {"ε1": 0.32, "ε2": 22}, "interband_ε2": {"0.5 eV": 78, "0.75 eV": 53, "1 eV": 34, "1.25 eV": 27, "1.5 eV": 24, "2 eV": 22, "3 eV": 15, "5 eV": 8.3}, "colour_CIELAB": {"L*": 79, "a*": 0, "b*": 1, "C*": 1}, "sunlight_absorbed_by_an_opaque_piece_percent": 41, "daylight_through_a_10_nm_film_percent": 22, "width_of_hyperbolic_range_eV": 0.0, "absorption_of_a_small_sphere_in_water_um2_per_um3": {"400 to 700 nm": 15, "700 to 1350 nm": 5.6}, "mean_interband_ε2_from_800_to_2500_nm": 40}, "ground_state": {"method": "r²SCAN", "program": "dft", "energy_above_hull_meV_per_atom": 7, "magnetic_order": "none"}, "notes_on_the_results": {"notes": ["The free electrons' plasma energy is 3.18 eV (3.6 along b, 3.3 at 7° from a and 2.6 nearly perpendicular to the ab plane). The plasmon is given for light polarised in the direction in which the crystal conducts best. That polarisation's ε₁ first rises through zero at 1.63 eV, but with an ε₂ of 18 that is too damped to count as a plasmon. The lowest zero that is sharp, or has little loss, is the plasmon at 13.80 eV.", "For light polarised in the direction in which the crystal conducts best, the ε₂ of the transitions between bands is already over 1 at 0.3 eV, the lowest energy that is looked at, so no onset is given. A clear window, in which it stays under 1 just above the plasmon, is looked for only where the plasmon lies under 5 eV.", "At 633 nm, by axis, ε is −2.4 + 21i at 7° from c, 0.93 + 25i nearly perpendicular to the bc plane and 2.4 + 20i along b. Depending on the polarisation, the reflectance runs from 52 to 57%, a contrast of 5 points.", "The absorption of a small sphere of it in water has no strong, clear peak between 0.5 and 5 eV, but rises to 62 μm² per μm³ by 5 eV. The sphere's plasmon needs ε₁ near −3.5 and a small ε₂.", "From 1.31 eV to 2.39 eV, ε₁ is negative for one polarisation and positive for another, and that is the widest of several such stretches. But to count as hyperbolic it has to be larger in size than ε₂ in both, and no such range is 0.05 eV wide. Within that stretch it comes nearest at 1.96 eV, where ε is −2.4 + 21i at 7° from c and 2.4 + 20i along b."]}, "run_times": {"this_property": ["r²SCAN single point with independent-particle optics (8 atoms, 400 k-points, 200-point k-mesh for the optics, 143 bands, k·p interpolation between the k-points): 2.7 min on 4 vCPUs (AMD EPYC)."]}}